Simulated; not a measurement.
{"material": "amorphous SiO₂/largely crystalline HfO₂ with an oxide layer of 75% Sr and 25% V", "family": "dipole layers between amorphous silica and largely crystalline hafnia", "design": {"dopant": "V", "codopant": "Sr", "share": 75}, "added_cations_1e14_per_cm2": {"Sr": 5.44, "V": 1.81}, "method": "Learned potentials made this structure. NEP89 quenched the two films, and PET-MAD relaxed them, and then, with every mass set to 25 u, melted the middle of the stack at 5000 K, held it at 3200 K for 4.5 ps, cooled it to 1400 K in 9 ps and then to 100 K, and relaxed it. r²SCAN at 500 eV (PAW, Γ point, dipole correction) then relaxed it for up to 12 steps, towards 0.12 eV/Å. Atoms tagged 0 stayed where the potentials put them, and those tagged 2 moved as one body. The undoped stacks' and crystalline oxides' values were calculated beforehand in the DFT code, with the same PAW files. A threshold shift is the vacuum step of a blank, which is the same stack with a layer of HfO₂, less this stack's.", "check_against_measurements": "This method missed its check: for six elements, differences between mean shifts were 0.32 V off, where 0.25 was allowed and predicting no change gives 0.44. That supports a large change's direction, and not its size. The other quantities are unchecked. Measured with Sr alone, in other stacks: the most negative of five caps of unknown dose (Kirsch et al., Applied Physics Letters, 2008), whose shifts were 0.25 to 0.6 V in size (Sivasubramani et al., VLSI Symposium 2007). No measured shift was compared for V.", "limits": "There is no silicon channel, gate metal or fixed charge, and the layer was put at the interface by hand. The potentials have no explicit long-range electrostatics. PET-MAD's energies favour large dipoles more than r²SCAN's do, so it probably exaggerates differences between layers. The slab's free faces can set its gap. The melt's height is fixed by an assumed volume for each oxide, which the added thickness mostly repeats.", "note": "This is one small glass. Its step scatters from glass to glass by 0.6 to 1.2 V, depending on the layer, so only the mean of many is a prediction. A state's shares are as the DFT code divides it among the atoms, and another division would give other shares.", "zero_of_the_shifts": "The blank only adds HfO₂ to HfO₂, which should shift nothing, yet its vacuum step lies 0.26 ± 0.05 V from that of the stack with no layer, for an unknown cause. So the zero of these shifts is unsure by about that much, and those from the blank were mostly more negative than the measured ones.", "threshold_shift_of_all_cells_V": {"mean": -0.966, "standard_error": 0.083, "cells": 128, "mean_from_the_stack_with_no_layer": -0.702}, "r2SCAN": {"vacuum_step_hafnia_less_silica_eV": 1.602, "slab_gap_eV": 2.217, "highest_filled_state_shares": {"Si": 0.0, "O": 0.96, "Hf": 0.04, "V": 0.0, "Sr": 0.0}, "lowest_empty_state_shares": {"Si": 0.0, "O": 0.28, "Hf": 0.03, "V": 0.68, "Sr": 0.01}, "threshold_shift_V": -3.146, "largest_force_left_eV_per_angstrom": 0.107, "dopants": {"Sr": {"effective_coordination_number": 4.56, "oxygen_bond_angstrom": 2.489, "share_of_its_oxygens_on_Si": 0.27, "share_of_its_oxygens_on_Hf": 0.64}, "V": {"effective_coordination_number": 3.97, "oxygen_bond_angstrom": 1.711, "share_of_its_oxygens_on_Si": 0.0, "share_of_its_oxygens_on_Hf": 0.75}}, "Si_O_Si_bridges": 46, "oxygens_on_one_Si": 4, "O_O_bonds": 0}, "structure_from_the_learned_potentials": {"cell_angstrom": [10.5, 10.5, 29.0], "elements": "Si O Si Si Si O O O O Si O O Si O O O O O Si O O Si O O Si Si O Si O Si O O O O Si O O Si O Si O O O Si Si O Si Si Si O Si O O O Si O O O O O O O O Si O O O O O Si O O Hf O Hf O O O O O O Hf O O O Hf Hf O Hf O O Hf Hf Hf O O Hf O Hf O O Hf Hf Hf O Hf O O O Hf O O Hf Hf Hf O O O O O O Hf O O Hf O O O O O O O O O O Hf O O Hf Hf O O O O V O O O O Sr Sr Sr V O Sr O O O O O Sr O Sr", "tags": "0000100111000100000111001101100111011011100001101100001110011011110010002212121222122121222221112111211221222211221221211221112222211111121111111111111111111111111", "positions_angstrom": [[8.664, 9.329, 6.074], [10.185, 8.838, 6.013], [7.684, 6.596, 5.927], [7.259, 2.282, 8.353], [6.898, 0.673, 12.54], [2.057, 10.131, 5.995], [5.978, 1.662, 7.56], [3.071, 5.464, 11.271], [4.735, 7.554, 11.746], [2.74, 2.348, 8.941], [9.453, 3.037, 5.081], [3.985, 9.291, 7.471], [4.941, 5.082, 6.101], [9.858, 10.168, 9.493], [10.035, 4.465, 7.33], [1.264, 8.725, 8.059], [8.048, 9.364, 7.594], [1.68, 3.224, 8.127], [7.469, 8.053, 8.394], [3.152, 9.588, 12.425], [3.66, 7.251, 9.37], [1.604, 9.852, 12.003], [6.226, 5.941, 5.584], [8.746, 0.332, 5.464], [5.259, 4.346, 9.019], [4.198, 6.456, 10.675], [8.416, 2.32, 7.238], [8.328, 10.272, 10.046], [4.101, 3.229, 9.3], [5.539, 1.998, 6.014], [4.389, 0.881, 5.743], [0.747, 6.114, 12.196], [0.026, 7.698, 10.18], [7.649, 1.123, 9.422], [3.386, 0.126, 6.785], [2.059, 1.929, 10.336], [0.781, 4.899, 9.855], [2.026, 5.938, 5.948], [6.387, 2.077, 11.99], [4.52, 9.202, 11.634], [6.772, 3.669, 9.056], [6.88, 1.986, 5.091], [7.811, 8.13, 5.326], [4.512, 8.522, 8.772], [0.859, 4.606, 8.244], [9.908, 2.552, 11.22], [0.91, 2.203, 11.492], [1.22, 8.806, 6.438], [1.5, 5.018, 11.321], [5.375, 5.373, 10.294], [9.922, 4.499, 5.701], [8.8, 5.603, 5.305], [1.813, 5.718, 7.549], [5.887, 7.891, 8.253], [10.306, 7.41, 11.799], [1.611, 3.596, 12.141], [5.706, 9.978, 12.351], [4.932, 5.23, 7.704], [3.539, 5.602, 5.482], [1.697, 9.717, 10.392], [1.179, 0.878, 12.487], [0.9, 5.006, 5.184], [4.601, 9.543, 10.04], [0.552, 9.058, 9.466], [8.142, 10.485, 11.644], [8.844, 7.016, 12.205], [4.967, 3.49, 5.79], [1.839, 7.519, 5.695], [0.52, 8.747, 12.522], [8.409, 1.913, 5.667], [7.998, 6.759, 7.542], [3.024, 1.074, 8.028], [6.292, 5.24, 22.394], [7.404, 3.49, 22.103], [7.518, 0.093, 19.642], [10.125, 10.487, 21.906], [7.287, 0.462, 14.058], [7.734, 1.741, 23.917], [10.232, 3.563, 18.361], [4.926, 1.737, 23.869], [10.124, 3.483, 21.901], [3.628, 10.487, 23.492], [7.733, 7.816, 18.012], [2.156, 10.486, 22.1], [7.406, 10.492, 22.104], [3.483, 6.226, 18.017], [1.04, 1.737, 22.382], [6.25, 5.132, 20.291], [1.042, 8.737, 22.385], [2.484, 8.738, 23.915], [2.483, 1.74, 23.908], [8.88, 3.487, 23.49], [1.042, 5.236, 22.384], [9.151, 3.921, 19.983], [8.466, 8.127, 15.666], [2.347, 4.942, 16.933], [6.293, 8.741, 22.392], [6.565, 8.818, 20.267], [0.302, 6.999, 19.719], [7.595, 3.503, 18.64], [4.876, 10.49, 21.909], [6.969, 6.94, 19.662], [1.753, 3.43, 19.109], [8.879, 10.489, 23.492], [7.736, 5.238, 23.919], [3.678, 3.316, 16.658], [10.178, 1.738, 23.862], [4.926, 5.239, 23.868], [2.154, 6.987, 22.101], [6.29, 1.74, 22.393], [10.053, 0.512, 17.459], [2.106, 2.366, 17.487], [3.628, 6.986, 23.493], [3.626, 3.487, 23.492], [0.286, 0.126, 19.502], [10.123, 6.986, 21.902], [4.926, 8.737, 23.865], [5.519, 6.654, 18.185], [2.483, 5.237, 23.914], [7.086, 2.75, 15.909], [10.422, 7.287, 17.794], [8.882, 6.988, 23.493], [7.736, 8.744, 23.919], [1.242, 1.843, 20.202], [5.651, 3.328, 19.399], [3.7, 4.174, 19.027], [4.875, 6.988, 21.909], [10.178, 5.235, 23.858], [4.875, 3.487, 21.91], [2.155, 3.489, 22.097], [10.178, 8.732, 23.861], [9.031, 1.55, 19.707], [3.092, 7.737, 16.788], [8.802, 5.917, 19.749], [6.254, 1.648, 20.266], [9.415, 8.912, 17.181], [0.678, 4.953, 20.226], [7.404, 6.991, 22.109], [8.739, 2.14, 17.379], [6.7, 7.13, 16.462], [7.399, 0.426, 17.696], [0.883, 8.815, 20.342], [9.766, 2.862, 15.869], [2.24, 6.744, 19.318], [2.212, 9.23, 16.758], [5.806, 8.366, 15.365], [5.187, 4.874, 16.139], [5.086, 2.391, 17.707], [3.133, 10.354, 15.942], [7.515, 8.483, 13.545], [10.355, 5.192, 16.371], [5.638, 0.39, 15.921], [6.614, 4.253, 15.335], [9.162, 9.393, 19.299], [8.008, 3.922, 11.802], [1.818, 9.933, 18.266], [3.628, 2.539, 14.884], [7.783, 5.481, 15.714], [6.356, 4.289, 13.646], [7.721, 8.707, 9.872], [4.303, 3.168, 12.747], [0.686, 9.182, 15.93], [1.043, 1.289, 15.492]]}, "structure_after_r2SCAN": {"cell_angstrom": [10.5, 10.5, 29.0], "elements": "Si O Si Si Si O O O O Si O O Si O O O O O Si O O Si O O Si Si O Si O Si O O O O Si O O Si O Si O O O Si Si O Si Si Si O Si O O O Si O O O O O O O O Si O O O O O Si O O Hf O Hf O O O O O O Hf O O O Hf Hf O Hf O O Hf Hf Hf O O Hf O Hf O O Hf Hf Hf O Hf O O O Hf O O Hf Hf Hf O O O O O O Hf O O Hf O O O O O O O O O O Hf O O Hf Hf O O O O V O O O O Sr Sr Sr V O Sr O O O O O Sr O Sr", "tags": "0000100111000100000111001101100111011011100001101100001110011011110010002212121222122121222221112111211221222211221221211221112222211111121111111111111111111111111", "positions_angstrom": [[8.664, 9.329, 6.074], [10.185, 8.838, 6.013], [7.684, 6.596, 5.927], [7.259, 2.282, 8.353], [6.859, 0.74, 12.468], [2.057, 10.131, 5.995], [5.978, 1.662, 7.56], [3.047, 5.487, 11.241], [4.75, 7.532, 11.719], [2.752, 2.353, 8.941], [9.453, 3.037, 5.081], [3.985, 9.291, 7.471], [4.941, 5.082, 6.101], [9.878, 10.149, 9.49], [10.035, 4.465, 7.33], [1.264, 8.725, 8.059], [8.048, 9.364, 7.594], [1.68, 3.224, 8.127], [7.469, 8.053, 8.394], [3.205, 9.544, 12.43], [3.654, 7.248, 9.339], [1.665, 9.835, 12.022], [6.226, 5.941, 5.584], [8.746, 0.332, 5.464], [5.265, 4.343, 9.017], [4.186, 6.459, 10.654], [8.416, 2.32, 7.238], [8.351, 10.274, 10.044], [4.116, 3.225, 9.242], [5.539, 1.998, 6.014], [4.389, 0.881, 5.743], [0.713, 6.076, 12.198], [0.068, 7.677, 10.183], [7.672, 1.111, 9.386], [3.386, 0.126, 6.785], [2.112, 1.92, 10.335], [0.768, 4.891, 9.851], [2.026, 5.938, 5.948], [6.336, 2.115, 11.843], [4.581, 9.18, 11.648], [6.784, 3.688, 9.009], [6.88, 1.986, 5.091], [7.811, 8.13, 5.326], [4.512, 8.522, 8.772], [0.859, 4.606, 8.244], [9.992, 2.48, 11.177], [0.99, 2.175, 11.511], [1.22, 8.806, 6.438], [1.495, 4.999, 11.323], [5.36, 5.369, 10.282], [9.922, 4.499, 5.701], [8.8, 5.603, 5.305], [1.813, 5.718, 7.549], [5.887, 7.891, 8.253], [10.327, 7.411, 11.806], [1.639, 3.591, 12.148], [5.775, 9.962, 12.336], [4.932, 5.23, 7.704], [3.539, 5.602, 5.482], [1.726, 9.704, 10.403], [1.268, 0.86, 12.494], [0.9, 5.006, 5.184], [4.624, 9.528, 10.043], [0.577, 9.048, 9.487], [8.154, 10.548, 11.624], [8.85, 7.12, 12.218], [4.967, 3.49, 5.79], [1.839, 7.519, 5.695], [0.565, 8.736, 12.524], [8.409, 1.913, 5.667], [7.998, 6.759, 7.542], [3.024, 1.074, 8.028], [6.896, 5.438, 22.489], [8.008, 3.688, 22.198], [8.091, 0.27, 19.782], [10.729, 10.685, 22.001], [7.292, 0.71, 13.982], [8.338, 1.939, 24.012], [10.788, 3.741, 18.528], [5.53, 1.935, 23.964], [10.728, 3.681, 21.997], [4.232, 10.685, 23.587], [8.306, 7.96, 18.091], [2.76, 10.684, 22.195], [8.009, 10.69, 22.199], [4.037, 6.428, 18.115], [1.644, 1.935, 22.478], [6.837, 5.315, 20.378], [1.646, 8.935, 22.48], [3.088, 8.936, 24.01], [3.087, 1.938, 24.004], [9.484, 3.685, 23.585], [1.646, 5.434, 22.479], [9.679, 4.142, 20.13], [9.019, 8.297, 15.741], [2.918, 5.182, 16.973], [6.897, 8.939, 22.487], [7.144, 9.005, 20.357], [0.859, 7.211, 19.826], [8.153, 3.679, 18.775], [5.48, 10.688, 22.004], [7.524, 7.133, 19.757], [2.291, 3.625, 19.322], [9.483, 10.687, 23.587], [8.34, 5.436, 24.015], [4.156, 3.522, 16.816], [10.782, 1.936, 23.957], [5.53, 5.436, 23.963], [2.758, 7.185, 22.197], [6.894, 1.938, 22.488], [10.613, 0.68, 17.578], [2.617, 2.589, 17.663], [4.232, 7.184, 23.589], [4.23, 3.685, 23.588], [0.858, 0.291, 19.62], [10.727, 7.184, 21.997], [5.53, 8.935, 23.96], [6.077, 6.846, 18.272], [3.087, 5.435, 24.009], [7.63, 2.89, 16.065], [10.984, 7.466, 17.884], [9.486, 7.185, 23.588], [8.34, 8.941, 24.014], [1.83, 1.996, 20.319], [6.204, 3.515, 19.52], [4.235, 4.39, 19.111], [5.479, 7.186, 22.004], [10.782, 5.433, 23.954], [5.479, 3.685, 22.005], [2.759, 3.687, 22.192], [10.782, 8.93, 23.956], [9.607, 1.709, 19.809], [3.642, 7.908, 16.839], [9.368, 6.122, 19.853], [6.837, 1.842, 20.361], [9.968, 9.076, 17.289], [1.249, 5.17, 20.338], [8.008, 7.189, 22.204], [9.306, 2.305, 17.554], [7.274, 7.264, 16.553], [7.964, 0.596, 17.825], [1.474, 9.008, 20.435], [10.304, 3.029, 16.019], [2.79, 6.951, 19.394], [2.754, 9.39, 16.817], [6.348, 8.517, 15.503], [5.741, 5.002, 16.23], [5.601, 2.582, 17.826], [3.687, 10.525, 16.02], [7.967, 8.8, 13.722], [10.928, 5.348, 16.504], [6.123, 0.562, 16.167], [7.146, 4.359, 15.44], [9.734, 9.544, 19.396], [8.157, 3.839, 11.833], [2.358, 10.087, 18.322], [3.896, 2.765, 15.032], [8.317, 5.602, 15.746], [6.789, 4.264, 13.75], [7.739, 8.71, 9.861], [4.588, 3.439, 12.978], [1.225, 9.363, 15.987], [1.618, 1.499, 15.68]]}, "run_times": ["melt and quench of 2 cells with the learned potential PET-MAD, 64 runs (163 atoms): 2,560 to 5,248 s each on 4 vCPUs (AMD EPYC, Intel Xeon).", "r²SCAN relaxation, 128 runs (163 atoms): 107 to 1,574 s each on 16 vCPUs (AMD EPYC, Intel Xeon).", "HSE06 single point, 4 runs (163 atoms): 439 to 1,027 s each on 16 vCPUs (AMD EPYC, Intel Xeon)."]}